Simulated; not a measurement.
{"formula": "KAg3Br6", "space_group": "Cmmm", "property": "plasma frequency and Fermi velocity", "method": {"name": "r²SCAN+rVV10", "program": "The DFT code and BoltzTraP2 26.3.1", "known_error": "In our tests on 28 metals, its plasma frequencies missed the measured ones by 13% in the median and were mostly too high, most of all in the magnets Fe and FeSn, at 1.7 and 2.6 times the measured."}, "notes": ["BoltzTraP2 interpolated the bands from 336 irreducible k-points. The sums over the Fermi surface are at 300 K, without spin–orbit coupling. The plasma frequency is Drude's, unscreened. All electrons are taken to have one mean free path λ, which isn't calculated. Correlations that make electrons heavier are left out."], "caution": "The crystal's structure or ground state is in some doubt; see the notes after the results.", "structure": {"cell": {"a": 9.692, "b": 14.321, "c": 4.204}, "sites": [["K", "2a", 0, 0, 0], ["Ag", "2b", 0.5, 0, 0], ["Ag", "4f", 0.25, 0.25, 0.5], ["Br", "4j", 0, 0.1771, 0.5], ["Br", "8p", 0.1907, 0.3767, 0]], "relaxed_in": "r²SCAN+rVV10", "starting_structure": "a calculated one from the Alexandria database"}, "values": {"plasma_frequency_eV": 1.55, "rms_fermi_velocity_1e5_m_per_s": 2.94, "resistivity_times_mean_free_path_1e-16_ohm_m2": 65.5, "lowest_plasma_frequency_eV": 0.87, "highest_plasma_frequency_eV": 2.08, "resistivity_times_mean_free_path_along_best_axis_1e-16_ohm_m2": 35.6, "resistivity_times_mean_free_path_along_worst_axis_1e-16_ohm_m2": 163}, "ground_state": {"method": "r²SCAN+rVV10", "program": "dft", "energy_above_hull_meV_per_atom": 39, "magnetic_order": "none"}, "notes_on_the_results": {"notes": ["The plasma frequency is 2.08 eV along a, 1.45 along b and 0.87 along c, with a root mean square of 1.55. On their own k-mesh, these sums have 0.31 states per eV and atom at the Fermi level.", "The resistivity times λ is 35.6 × 10⁻¹⁶ Ω m² along a, 86.2 along b and 163 along c, with a harmonic mean of 65.5.", "The remaining notes are on the crystal's structure and ground state.", "By the formula's charges, there are holes on its Ag or its anions, which r²SCAN+rVV10 may spread too far. So the real crystal may have moments or a gap, as most other salts with such holes do in our calculations."]}, "run_times": {"this_property": ["r²SCAN+rVV10 single point with band energies, 5 runs (10 atoms, 144 k-points): from 12 s (bands at 58 k-points) to 18 s (bands at 320 k-points) on 16 vCPUs, summing to 74 s.", "BoltzTraP2, band interpolation and Boltzmann transport, 3 runs (10 atoms, 4 bands): from 2 s (58 irreducible k-points) to 3 s (336 irreducible k-points) on 4 vCPUs (Intel Xeon), summing to 7 s.", "Together these used 20 vCPU-minutes."]}}